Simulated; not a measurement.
{"formula": "CaMg3O4", "space_group": "Cmmm", "property": "Raman spectrum", "method": {"name": "harmonic modes at Γ, from force constants, Born charges and Raman tensors by perturbation theory in r²SCAN, with Placzek's formula for a powder's areas at 532 nm and 300 K, off resonance", "program": "The DFT code, with our own scripts for the modes, their symmetries and their areas", "known_error": "In our tests on 40 insulators, half of 110 measured Raman lines were met within 1.4%, and nine in ten within 7%; the line of largest area was the one that is measured strongest in 8 of 10 crystals (whose spectra we took from memory), and no efficiency was set against a measured one."}, "notes": ["Strongest means of largest area. Widths aren't calculated, and a narrow line may stand taller.", "Only a few kinds of bond are examined in naming a mode's motion, so it may also stretch others.", "The remaining notes are on the crystal's structure and ground state.", "The gap in r²SCAN is typically 20 to 30% too narrow, by our tests."], "caution": "Some of these results are doubtful; see the notes after them.", "values": {"lines_allowed_by_symmetry": 6, "strongest_line_cm-1": 592, "strongest_line_percent_of_area": 31, "strongest_line_efficiency_1e-9_per_cm_per_sr": 4.5, "total_efficiency_1e-9_per_cm_per_sr": 15, "lines": [{"frequency_cm-1": 242, "symmetry": "B1g", "area_percent_of_strongest": 2, "kinetic_energy_and_motion": "O 100%; stretches Mg–O"}, {"frequency_cm-1": 266, "symmetry": "B3g", "area_percent_of_strongest": 2, "kinetic_energy_and_motion": "O 100%; stretches Mg–O"}, {"frequency_cm-1": 410, "symmetry": "B2g", "area_percent_of_strongest": 83, "kinetic_energy_and_motion": "O 100%"}, {"frequency_cm-1": 429, "symmetry": "Ag", "area_percent_of_strongest": 84, "kinetic_energy_and_motion": "O 100%"}, {"frequency_cm-1": 499, "symmetry": "B1g", "area_percent_of_strongest": 53, "kinetic_energy_and_motion": "O 100%; stretches Mg–O"}, {"frequency_cm-1": 592, "symmetry": "Ag", "area_percent_of_strongest": 100, "kinetic_energy_and_motion": "O 100%"}], "optical_modes_by_where_symmetry_allows_them": {"Raman": "2Ag + 2B1g + B2g + B3g", "infrared": "4B1u + 5B2u + 5B3u", "neither Raman nor infrared": "Au"}, "mean_electronic_permittivity": 3.24}, "structure": {"cell": {"a": 6.194, "b": 8.747, "c": 3.089}, "sites": [["Ca", "2a", 0, 0, 0], ["Mg", "2b", 0.5, 0, 0], ["Mg", "4f", 0.25, 0.25, 0.5], ["O", "4h", 0.268, 0, 0.5], ["O", "4i", 0, 0.2588, 0]], "relaxed_in": "r²SCAN", "starting_structure": "a calculated one from the Alexandria database"}, "ground_state": {"method": "r²SCAN", "program": "dft", "energy_above_hull_meV_per_atom": 97, "magnetic_order": "none"}, "notes_on_the_results": {"notes": ["The line at 429 cm⁻¹ is 84% as strong as the strongest, so a small error could make them change places.", "In the vibration at 592 cm⁻¹, with the largest move of an atom taken as 0.1 Å, the first-order changes of length include −0.01 to +0.07 Å for Mg–O (2.11 to 2.19 Å long, and changing most at 2.11) and −0.07 Å for Ca–O (2.26 to 2.27 Å long).", "For the three strongest lines, the sites with at least 15% of the kinetic energy are: O1 (66%) and O2 (34%) in the Ag line at 592 cm⁻¹; O2 (66%) and O1 (34%) in the Ag line at 429 cm⁻¹; O1 (100%) in the B2g line at 410 cm⁻¹. An element's sites are numbered in the structure's order.", "A separate calculation of its harmonic spectrum, by frozen waves, found no imaginary mode at its own wavevectors."]}, "run_times": {"this_property": ["r²SCAN DFPT Γ-point phonons, permittivity and Born charges with their ground state (8 atoms, 120 k-points, further k-points of its own for the field's response): 20 s on 4 vCPUs (Intel Xeon 6975P-C).", "r²SCAN DFPT Raman tensors and χ⁽²⁾ with their ground state (8 atoms, 45 k-points, 200-point k-mesh for the density and further k-points of its own for the field's response): 26 s on 16 vCPUs (Intel Xeon).", "Together these used 8.3 vCPU-minutes."]}}